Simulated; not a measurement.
{"formula": "CsBaUSe4", "space_group": "Cmcm", "property": "altermagnetism and spin splitting", "method": {"name": "r²SCAN+rVV10", "program": "dft", "known_error": "Its classing of a given order agreed with a second analysis for all 137 antiferromagnets in our tests, so it is as sure as the calculated order and structure."}, "notes": ["In the calculated order, spins are opposed in all of the U–U pairs at 5.43 Å and in none at 7.65 Å. The real crystal's pattern can be another.", "The values leave out spin–orbit coupling.", "The remaining notes are on the crystal's structure and ground state.", "A partly filled 5f shell has several states in r²SCAN, and a calculation can end in one that is up to 0.1 eV per atom above the lowest, with another gap and another ranking of the magnetic orders.", "The moments on uranium are the spins alone, without the orbital moment, which opposes the spin and is usually as large or larger. The real moments on uranium, and their order, may be quite different, or they may vanish.", "r²SCAN puts the filled 5f levels of uranium too high and the empty ones too low, so the real gap may be much wider than r²SCAN's.", "With spin–orbit coupling a gap in r²SCAN+rVV10 is usually too narrow, so it needn't be nearer the real one than the gap without.", "r²SCAN+rVV10 can choose the wrong magnetic order, or give one to a crystal that really has none."], "values": {"is_altermagnet": false, "largest_spin_moment_within_a_sphere_μB": 1.29}, "structure": {"cell": {"a": 7.647, "b": 16.843, "c": 7.695}, "sites": [["Cs", "4c", 0, 0.102, 0.25], ["Ba", "4c", 0, 0.3862, 0.25], ["U", "4c", 0, 0.7446, 0.25], ["Se", "4c", 0, 0.5825, 0.25], ["Se", "4c", 0, 0.9014, 0.25], ["Se", "8d", 0.25, 0.25, 0]], "relaxed_in": "r²SCAN+rVV10", "starting_structure": "a calculated one from the Alexandria database"}, "ground_state": {"method": "r²SCAN+rVV10", "program": "dft", "energy_above_hull_meV_per_atom": 40, "magnetic_order": "antiferromagnetic"}, "notes_on_the_results": {"notes": ["It isn't an altermagnet, since an inversion takes one spin's atoms to the other's, which makes the two spins' bands the same at every k-point. None of the orders that were searched is one."]}}